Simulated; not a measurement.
{"formula": "Ru2I5Br", "space_group": "Amm2", "property": "Bader charges", "method": {"name": "r²SCAN+rVV10, with Bader's analysis of the density", "program": "our DFT code", "known_error": "In our tests on over 100 crystals, our DFT code's and VASP's mean charges of an element differed by 0.01 e in the median, and by about 0.3 e at most, in perchlorates, where our DFT code's match a calculation with all the electrons."}, "notes": ["Sites are numbered by element in the order of the structure's list, and are given only where an element's atoms differ by 0.05 e or more.", "A Bader charge is not an oxidation state: in a salt it's usually smaller, and in an alloy it also counts how the atoms share the space.", "Our own script averages the atoms' charges, and gives any maximum of the density on a bond between two like atoms of a non-metal or metalloid to those atoms.", "Electrons between the atoms, as in an electride, count as an atom's unless the density has a maximum there.", "The values leave out spin–orbit coupling.", "The remaining notes are on the crystal's structure and ground state.", "The ground state's two gaps alone don't show whether spin–orbit coupling has inverted the bands."], "caution": "The crystal's structure or ground state is in some doubt; see the notes after the results.", "values": {"mean_charges_e": {"Ru": 0.51, "I": -0.14, "Br": -0.32}, "charges_of_unlike_sites_e": {"I1": -0.15, "I2": -0.18, "I3": -0.09}, "mean_basin_volumes_Å3": {"Ru": 15.4, "I": 38.6, "Br": 31.9}}, "structure": {"cell": {"a": 6.149, "b": 12.091, "c": 6.877}, "sites": [["Ru", "4c", 0.2778, 0, 0], ["I", "2a", 0, 0, 0.3046], ["I", "4d", 0, 0.1513, 0.8413], ["I", "4e", 0.5, 0.1611, 0.1673], ["Br", "2b", 0.5, 0, 0.6962]], "relaxed_in": "r²SCAN+rVV10", "starting_structure": "a calculated one from the Open Quantum Materials Database"}, "ground_state": {"method": "r²SCAN+rVV10", "program": "our DFT code", "energy_above_hull_meV_per_atom": 6, "magnetic_order": "none"}, "notes_on_the_results": {"notes": ["The remaining notes are on the crystal's structure and ground state.", "The ground state's bands, in r²SCAN+rVV10, touch or overlap only slightly, and that functional can close a real gap."]}, "run_times": {"this_property": ["Our DFT code, r²SCAN+rVV10 single point with Bader charges (8 atoms, 320 k-points): 75 s on 4 vCPUs (Intel Xeon)."]}}